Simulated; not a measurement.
{"formula": "Cs2BaInBi2", "space_group": "Pmc2_1", "property": "plasma frequency and Fermi velocity", "method": {"name": "r²SCAN+rVV10", "program": "The DFT code and BoltzTraP2 26.3.1", "known_error": "In our tests on 28 metals, its plasma frequencies missed the measured ones by 13% in the median and were mostly too high, most of all in the magnets Fe and FeSn, at 1.7 and 2.6 times the measured."}, "notes": ["BoltzTraP2 interpolated the bands from 510 irreducible k-points. The sums over the Fermi surface are at 300 K, without spin–orbit coupling. The plasma frequency is Drude's, unscreened. All electrons are taken to have one mean free path λ, which isn't calculated. Correlations that make electrons heavier are left out."], "caution": "Some of these results are doubtful; see the notes after them.", "structure": {"cell": {"a": 5.72, "b": 10.401, "c": 8.449}, "sites": [["Cs", "2a", 0, 0.1567, 0], ["Cs", "2b", 0.5, 0.0632, 0.3008], ["Ba", "2a", 0, 0.4727, 0.2931], ["In", "2b", 0.5, 0.321, 0.6413], ["Bi", "2a", 0, 0.2144, 0.5666], ["Bi", "2b", 0.5, 0.3919, 0.0165]], "relaxed_in": "r²SCAN+rVV10", "starting_structure": "a calculated one from the Alexandria database"}, "values": {"plasma_frequency_eV": 2.12, "rms_fermi_velocity_1e5_m_per_s": 6.95, "resistivity_times_mean_free_path_1e-16_ohm_m2": 82.7, "lowest_plasma_frequency_eV": 0.26, "highest_plasma_frequency_eV": 3.62, "resistivity_times_mean_free_path_along_best_axis_1e-16_ohm_m2": 28.6, "resistivity_times_mean_free_path_along_worst_axis_1e-16_ohm_m2": null}, "ground_state": {"method": "r²SCAN+rVV10", "program": "dft", "energy_above_hull_meV_per_atom": 33, "magnetic_order": "none"}, "notes_on_the_results": {"notes": ["The plasma frequency is 3.62 eV along a, 0.47 along c and 0.26 along b, with a root mean square of 2.12. On their own k-mesh, these sums have 0.15 states per eV and atom at the Fermi level.", "The resistivity times λ is 28.6 × 10⁻¹⁶ Ω m² along a, 921 along c and 4000 along b, with a harmonic mean of 82.7. A product of over 999 isn't given as a value, since it is only rough, and the k-mesh's noise can make it far too low.", "Its free electrons move almost only along one direction. Such a metal often opens a gap by a Peierls distortion, which needs a larger cell or less symmetry than the relaxation allows.", "The remaining notes are on the crystal's structure and ground state.", "The crystal's relaxation moved far from the starting structure.", "Spin–orbit coupling takes the ground state's density of states at the Fermi level from 0.17 to 0.21 per eV per atom."]}, "run_times": {"this_property": ["r²SCAN+rVV10 single point with band energies, 7 runs (12 atoms, 90 k-points): from 24 s (bands at 208 k-points) to 2.4 min (bands at 320 k-points) on 16 vCPUs, summing to 7.0 min.", "BoltzTraP2, band interpolation and Boltzmann transport, 4 runs (12 atoms, 3 bands): from 2 s (36 irreducible k-points) to 4 s (510 irreducible k-points) on 4 vCPUs (AMD EPYC), summing to 10 s.", "Together these used 1.9 vCPU-hours."]}}